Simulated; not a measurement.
{"material": "amorphous Sr₀.₈Ge₀.₂O₁.₂ on 4H-SiC", "family": "amorphous insulators on GaN and silicon carbide", "design": {"channel": "4H-SiC", "host": "Sr", "guest": "Ge", "share": 0.2, "nitrogen": 0}, "what": "one periodic stack of amorphous Sr₀.₈Ge₀.₂O₁.₂ and 4H-SiC(0001), with two interfaces", "formula": "Sr36C120Ge9H24O66Si120", "method": "Quenched from the melt with the learned potential PET-MAD, and partly relaxed in r²SCAN with the channel's inner planes held. The barriers use this stack's line-up, HSE06 edges for the channel, and dielectric-dependent PBE0 edges for the vibrating glass. The channel is two mirrored halves, whose backs are capped with hydrogen and face each other across a gap.", "check_against_measurements": {"summary": "Barriers for holes were compared with 18 photoemission values from three groups, mostly of simple oxides on GaN. A change of insulator within one group's values was 0.63 eV off, against 1.03 eV for predicting no change, but among the metal oxides alone it was hardly better than predicting no change. Barriers for electrons failed the same check (1.6 eV off, no better than no change), and oxynitrides, the interface's own dipole and the other properties are unchecked.", "properties": {"barrier for holes": {"bar": "missed, with an error in a change of 0.63 eV, where 0.5 was allowed and predicting no change gives 1.03", "least_change_taken_as_resolved": "0.65 eV"}}, "failed": {"barrier for electrons": "an error in a change of 1.63 eV, against a bar of 0.50 and 1.60 for predicting no change"}}, "known_limit": "Against 12 measured cases on GaN and SiC, ten of this method's conduction edges were within about 0.8 eV, as often high as low. MgO's was about 3 eV too low, and that of an oxide of Al and Ti 1.5 eV too high. So a change in the barrier for electrons between insulators was no better than predicting none.", "caveats": ["By our own rule, a cell is partly crystallised if its cations' strongest Bragg peak is over half a perfect crystal's. Glassy ones have 0.15 to 0.4 of it, and some lie between.", "The hybrid's gaps of these glasses can miss those of real films by about 2 eV either way. Silica's is 9.9 eV against a measured 8.9 (Afanas'ev and Stesmans, 2000), and MgO's barriers on GaN are 2.3 eV for holes and 0.1 for electrons, against a measured 1.2 and 2.8 (Supardan and colleagues, 2019)."], "quench_ps": 13.8, "partly_crystallised": false, "strongest_bragg_peak_of_the_cations": 0.225, "barriers_ev": {"electrons": -1.149, "holes": 2.75}, "r2scan_gap_at_one_k_point_ev": 0.737, "largest_force_left_ev_angstrom": 0.319, "structure_from_learned_potential": {"lattice_angstrom": [[9.228, 5.328, 0.0], [-9.228, 5.328, 0.0], [0.0, 0.0, 51.255]], "sites_fractional": [["Si", 0.9894, 0.4953, 0.5369], ["Si", 0.1672, 0.8352, 0.5281], ["Si", 0.0051, 0.0153, 0.5355], ["Si", 0.166, 0.3377, 0.5369], ["Si", 0.336, 0.6683, 0.5373], ["Si", 0.3324, 0.1687, 0.5355], ["Si", 0.4992, 0.4995, 0.537], ["Si", 0.6705, 0.8338, 0.5367], ["Si", 0.502, 0.9945, 0.5355], ["Si", 0.6635, 0.3314, 0.5359], ["Si", 0.838, 0.6726, 0.5356], ["Si", 0.8321, 0.1662, 0.5262], ["C", 0.1631, 0.6639, 0.5239], ["C", 0.3366, 0.0009, 0.5225], ["C", 0.1697, 0.174, 0.5222], ["C", 0.3329, 0.5018, 0.5236], ["C", 0.5019, 0.8309, 0.5228], ["C", 0.4995, 0.3333, 0.5227], ["C", 0.6682, 0.6674, 0.5234], ["C", 0.8333, 0.9996, 0.5215], ["C", 0.6642, 0.1655, 0.522], ["C", 0.8305, 0.5008, 0.5228], ["C", 0.0029, 0.8422, 0.5225], ["C", 0.9991, 0.3354, 0.5223], ["Si", 0.166, 0.6654, 0.4858], ["Si", 0.3343, 0.0006, 0.4852], ["Si", 0.1679, 0.169, 0.486], ["Si", 0.3341, 0.5003, 0.4867], ["Si", 0.5003, 0.8318, 0.4863], ["Si", 0.4999, 0.3345, 0.4863], ["Si", 0.6657, 0.6658, 0.4866], ["Si", 0.833, 0.9988, 0.4848], ["Si", 0.6653, 0.1665, 0.4849], ["Si", 0.832, 0.5001, 0.4862], ["Si", 1.0, 0.8351, 0.4852], ["Si", 0.001, 0.3346, 0.4851], ["C", 0.1667, 0.5, 0.4734], ["C", 0.3333, 0.8333, 0.4734], ["C", 0.1667, 1.0, 0.4734], ["C", 0.3333, 0.3333, 0.4734], ["C", 0.5, 0.6667, 0.4734], ["C", 0.5, 0.1667, 0.4734], ["C", 0.6667, 0.5, 0.4734], ["C", 0.8333, 0.8333, 0.4734], ["C", 0.6667, 1.0, 0.4734], ["C", 0.8333, 0.3333, 0.4734], ["C", 0.0, 0.6667, 0.4734], ["C", 0.0, 0.1667, 0.4734], ["Si", 0.1667, 0.5, 0.4364], ["Si", 0.3333, 0.8333, 0.4364], ["Si", 0.1667, 1.0, 0.4364], ["Si", 0.3333, 0.3333, 0.4364], ["Si", 0.5, 0.6667, 0.4364], ["Si", 0.5, 0.1667, 0.4364], ["Si", 0.6667, 0.5, 0.4364], ["Si", 0.8333, 0.8333, 0.4364], ["Si", 0.6667, 1.0, 0.4364], ["Si", 0.8333, 0.3333, 0.4364], ["Si", 0.0, 0.6667, 0.4364], ["Si", 0.0, 0.1667, 0.4364], ["C", 0.1667, 0.6667, 0.4241], ["C", 0.3333, 0.0, 0.4241], ["C", 0.1667, 0.1667, 0.4241], ["C", 0.3333, 0.5, 0.4241], ["C", 0.5, 0.8333, 0.4241], ["C", 0.5, 0.3333, 0.4241], ["C", 0.6667, 0.6667, 0.4241], ["C", 0.8333, 0.0, 0.4241], ["C", 0.6667, 0.1667, 0.4241], ["C", 0.8333, 0.5, 0.4241], ["C", 0.0, 0.8333, 0.4241], ["C", 0.0, 0.3333, 0.4241], ["Si", 0.1667, 0.6667, 0.3873], ["Si", 0.3333, 0.0, 0.3873], ["Si", 0.1667, 0.1667, 0.3873], ["Si", 0.3333, 0.5, 0.3873], ["Si", 0.5, 0.8333, 0.3873], ["Si", 0.5, 0.3333, 0.3873], ["Si", 0.6667, 0.6667, 0.3873], ["Si", 0.8333, 0.0, 0.3873], ["Si", 0.6667, 0.1667, 0.3873], ["Si", 0.8333, 0.5, 0.3873], ["Si", 0.0, 0.8333, 0.3873], ["Si", 0.0, 0.3333, 0.3873], ["C", 1.0, 0.5, 0.3751], ["C", 0.1667, 0.8333, 0.3751], ["C", 0.0, 0.0, 0.3751], ["C", 0.1667, 0.3333, 0.3751], ["C", 0.3333, 0.6667, 0.3751], ["C", 0.3333, 0.1667, 0.3751], ["C", 0.5, 0.5, 0.3751], ["C", 0.6667, 0.8333, 0.3751], ["C", 0.5, 1.0, 0.3751], ["C", 0.6667, 0.3333, 0.3751], ["C", 0.8333, 0.6667, 0.3751], ["C", 0.8333, 0.1667, 0.3751], ["Si", 1.0, 0.5, 0.3382], ["Si", 0.1667, 0.8333, 0.3382], ["Si", 0.0, 0.0, 0.3382], ["Si", 0.1667, 0.3333, 0.3382], ["Si", 0.3333, 0.6667, 0.3382], ["Si", 0.3333, 0.1667, 0.3382], ["Si", 0.5, 0.5, 0.3382], ["Si", 0.6667, 0.8333, 0.3382], ["Si", 0.5, 1.0, 0.3382], ["Si", 0.6667, 0.3333, 0.3382], ["Si", 0.8333, 0.6667, 0.3382], ["Si", 0.8333, 0.1667, 0.3382], ["C", 0.1667, 0.6667, 0.3259], ["C", 0.3333, 0.0, 0.3259], ["C", 0.1667, 0.1667, 0.3259], ["C", 0.3333, 0.5, 0.3259], ["C", 0.5, 0.8333, 0.3259], ["C", 0.5, 0.3333, 0.3259], ["C", 0.6667, 0.6667, 0.3259], ["C", 0.8333, 0.0, 0.3259], ["C", 0.6667, 0.1667, 0.3259], ["C", 0.8333, 0.5, 0.3259], ["C", 0.0, 0.8333, 0.3259], ["C", 0.0, 0.3333, 0.3259], ["H", 0.1667, 0.6667, 0.305], ["H", 0.3333, 0.0, 0.305], ["H", 0.1667, 0.1667, 0.305], ["H", 0.3333, 0.5, 0.305], ["H", 0.5, 0.8333, 0.305], ["H", 0.5, 0.3333, 0.305], ["H", 0.6667, 0.6667, 0.305], ["H", 0.8333, 0.0, 0.305], ["H", 0.6667, 0.1667, 0.305], ["H", 0.8333, 0.5, 0.305], ["H", 0.0, 0.8333, 0.305], ["H", 0.0, 0.3333, 0.305], ["Si", 0.9999, 0.5007, 0.9985], ["Si", 0.1611, 0.8306, 0.9983], ["Si", 0.9981, 0.9984, 0.0102], ["Si", 0.1695, 0.3379, 0.999], ["Si", 0.3343, 0.6689, 0.9979], ["Si", 0.3286, 0.1608, 0.9976], ["Si", 0.4975, 0.5005, 0.9993], ["Si", 0.6678, 0.8403, 0.9994], ["Si", 0.5026, 0.0042, 0.9986], ["Si", 0.6687, 0.3383, 0.9975], ["Si", 0.8255, 0.6713, 0.9984], ["Si", 0.8465, 0.1704, 0.0005], ["C", 0.1665, 0.6677, 0.0113], ["C", 0.331, 0.9984, 0.0112], ["C", 0.1663, 0.1675, 0.0122], ["C", 0.3331, 0.5022, 0.012], ["C", 0.4996, 0.8364, 0.0117], ["C", 0.497, 0.3303, 0.0108], ["C", 0.6624, 0.6692, 0.0123], ["C", 0.8329, 0.0006, 0.0144], ["C", 0.6732, 0.1711, 0.0107], ["C", 0.8328, 0.5048, 0.011], ["C", 0.9974, 0.8309, 0.0129], ["C", 0.0051, 0.3384, 0.0128], ["Si", 0.1673, 0.6669, 0.0482], ["Si", 0.3336, 0.9996, 0.0482], ["Si", 0.1684, 0.1685, 0.0498], ["Si", 0.3332, 0.5012, 0.0486], ["Si", 0.4991, 0.8332, 0.0484], ["Si", 0.4999, 0.3324, 0.0481], ["Si", 0.6652, 0.6664, 0.0487], ["Si", 0.8317, 0.9998, 0.0507], ["Si", 0.6678, 0.1681, 0.0481], ["Si", 0.8327, 0.5004, 0.0481], ["Si", 0.9995, 0.831, 0.05], ["Si", 0.0012, 0.3354, 0.049], ["C", 0.1667, 0.5, 0.0613], ["C", 0.3333, 0.8333, 0.0613], ["C", 0.1667, 1.0, 0.0613], ["C", 0.3333, 0.3333, 0.0613], ["C", 0.5, 0.6667, 0.0613], ["C", 0.5, 0.1667, 0.0613], ["C", 0.6667, 0.5, 0.0613], ["C", 0.8333, 0.8333, 0.0613], ["C", 0.6667, 1.0, 0.0613], ["C", 0.8333, 0.3333, 0.0613], ["C", 0.0, 0.6667, 0.0613], ["C", 0.0, 0.1667, 0.0613], ["Si", 0.1667, 0.5, 0.0982], ["Si", 0.3333, 0.8333, 0.0982], ["Si", 0.1667, 1.0, 0.0982], ["Si", 0.3333, 0.3333, 0.0982], ["Si", 0.5, 0.6667, 0.0982], ["Si", 0.5, 0.1667, 0.0982], ["Si", 0.6667, 0.5, 0.0982], ["Si", 0.8333, 0.8333, 0.0982], ["Si", 0.6667, 1.0, 0.0982], ["Si", 0.8333, 0.3333, 0.0982], ["Si", 0.0, 0.6667, 0.0982], ["Si", 0.0, 0.1667, 0.0982], ["C", 0.1667, 0.6667, 0.1106], ["C", 0.3333, 0.0, 0.1106], ["C", 0.1667, 0.1667, 0.1106], ["C", 0.3333, 0.5, 0.1106], ["C", 0.5, 0.8333, 0.1106], ["C", 0.5, 0.3333, 0.1106], ["C", 0.6667, 0.6667, 0.1106], ["C", 0.8333, 0.0, 0.1106], ["C", 0.6667, 0.1667, 0.1106], ["C", 0.8333, 0.5, 0.1106], ["C", 0.0, 0.8333, 0.1106], ["C", 0.0, 0.3333, 0.1106], ["Si", 0.1667, 0.6667, 0.1474], ["Si", 0.3333, 0.0, 0.1474], ["Si", 0.1667, 0.1667, 0.1474], ["Si", 0.3333, 0.5, 0.1474], ["Si", 0.5, 0.8333, 0.1474], ["Si", 0.5, 0.3333, 0.1474], ["Si", 0.6667, 0.6667, 0.1474], ["Si", 0.8333, 0.0, 0.1474], ["Si", 0.6667, 0.1667, 0.1474], ["Si", 0.8333, 0.5, 0.1474], ["Si", 0.0, 0.8333, 0.1474], ["Si", 0.0, 0.3333, 0.1474], ["C", 1.0, 0.5, 0.1596], ["C", 0.1667, 0.8333, 0.1596], ["C", 0.0, 0.0, 0.1596], ["C", 0.1667, 0.3333, 0.1596], ["C", 0.3333, 0.6667, 0.1596], ["C", 0.3333, 0.1667, 0.1596], ["C", 0.5, 0.5, 0.1596], ["C", 0.6667, 0.8333, 0.1596], ["C", 0.5, 1.0, 0.1596], ["C", 0.6667, 0.3333, 0.1596], ["C", 0.8333, 0.6667, 0.1596], ["C", 0.8333, 0.1667, 0.1596], ["Si", 1.0, 0.5, 0.1965], ["Si", 0.1667, 0.8333, 0.1965], ["Si", 0.0, 0.0, 0.1965], ["Si", 0.1667, 0.3333, 0.1965], ["Si", 0.3333, 0.6667, 0.1965], ["Si", 0.3333, 0.1667, 0.1965], ["Si", 0.5, 0.5, 0.1965], ["Si", 0.6667, 0.8333, 0.1965], ["Si", 0.5, 1.0, 0.1965], ["Si", 0.6667, 0.3333, 0.1965], ["Si", 0.8333, 0.6667, 0.1965], ["Si", 0.8333, 0.1667, 0.1965], ["C", 0.1667, 0.6667, 0.2088], ["C", 0.3333, 0.0, 0.2088], ["C", 0.1667, 0.1667, 0.2088], ["C", 0.3333, 0.5, 0.2088], ["C", 0.5, 0.8333, 0.2088], ["C", 0.5, 0.3333, 0.2088], ["C", 0.6667, 0.6667, 0.2088], ["C", 0.8333, 0.0, 0.2088], ["C", 0.6667, 0.1667, 0.2088], ["C", 0.8333, 0.5, 0.2088], ["C", 0.0, 0.8333, 0.2088], ["C", 0.0, 0.3333, 0.2088], ["H", 0.1667, 0.6667, 0.2297], ["H", 0.3333, 0.0, 0.2297], ["H", 0.1667, 0.1667, 0.2297], ["H", 0.3333, 0.5, 0.2297], ["H", 0.5, 0.8333, 0.2297], ["H", 0.5, 0.3333, 0.2297], ["H", 0.6667, 0.6667, 0.2297], ["H", 0.8333, 0.0, 0.2297], ["H", 0.6667, 0.1667, 0.2297], ["H", 0.8333, 0.5, 0.2297], ["H", 0.0, 0.8333, 0.2297], ["H", 0.0, 0.3333, 0.2297], ["Sr", 0.4861, 0.4905, 0.6566], ["Sr", 0.4885, 0.1464, 0.7779], ["O", 0.1188, 0.6446, 0.7945], ["O", 0.2202, 0.0479, 0.6215], ["Sr", 0.6092, 0.8427, 0.8763], ["Sr", 0.2431, 0.9666, 0.7136], ["O", 0.667, 0.1023, 0.6215], ["O", 0.1343, 0.8211, 0.9672], ["Sr", 0.7655, 0.0352, 0.6569], ["Sr", 0.3763, 0.7775, 0.6689], ["O", 0.6603, 0.1681, 0.6883], ["O", 0.9594, 0.24, 0.7605], ["Sr", 0.141, 0.5939, 0.6003], ["O", 0.6947, 0.8502, 0.5676], ["Ge", 0.8269, 0.2877, 0.7567], ["O", 0.9021, 0.264, 0.8592], ["O", 0.0137, 0.2605, 0.6768], ["Ge", 0.3363, 0.3054, 0.7275], ["Sr", 0.5817, 0.6946, 0.9405], ["O", 0.4436, 0.5255, 0.8002], ["O", 0.0289, 0.7409, 0.6266], ["O", 0.0258, 0.2088, 0.9106], ["O", 0.4726, 0.4673, 0.7115], ["Sr", 0.2889, 0.2989, 0.5979], ["O", 0.7345, 0.9651, 0.7119], ["O", 0.2726, 0.3704, 0.752], ["Sr", 0.9707, 0.5195, 0.8681], ["O", 0.4795, 0.3444, 0.8866], ["O", 0.9617, 0.4063, 0.6328], ["O", 0.6889, 0.8756, 0.9689], ["O", 0.2444, 0.4378, 0.638], ["Sr", 0.6969, 0.5073, 0.592], ["O", 0.2222, 0.9036, 0.668], ["Sr", 0.912, 0.6044, 0.9379], ["O", 0.5047, 0.1573, 0.8269], ["O", 0.494, 0.5001, 0.9679], ["Sr", 0.6598, 0.7388, 0.8129], ["O", 0.2634, 0.6229, 0.7517], ["O", 0.1419, 0.5598, 0.6777], ["O", 0.4977, 0.4919, 0.5684], ["Sr", 0.3217, 0.8533, 0.941], ["O", 0.3274, 0.8359, 0.6227], ["Ge", 0.2307, 0.7501, 0.7679], ["O", 0.3991, 0.6935, 0.9066], ["Sr", 0.9796, 0.6707, 0.6733], ["O", 0.5063, 0.0161, 0.9671], ["Sr", 0.9005, 0.6229, 0.7696], ["Sr", 0.9357, 0.9916, 0.7375], ["Sr", 0.7233, 0.1744, 0.9443], ["O", 0.5283, 0.3556, 0.625], ["O", 0.1772, 0.327, 0.9677], ["O", 0.3241, 0.1544, 0.5663], ["Sr", 0.1511, 0.4687, 0.936], ["O", 0.8199, 0.695, 0.9677], ["O", 0.3985, 0.9165, 0.8787], ["Ge", 0.8934, 0.224, 0.8932], ["O", 0.2295, 0.6444, 0.8561], ["O", 0.7151, 0.0756, 0.898], ["Sr", 0.7062, 0.731, 0.6953], ["O", 0.8667, 0.6949, 0.5663], ["O", 0.885, 0.3719, 0.9083], ["O", 0.3877, 0.8953, 0.7808], ["O", 0.9729, 0.4754, 0.5677], ["O", 0.7598, 0.327, 0.7849], ["Sr", 0.565, 0.1761, 0.8741], ["Sr", 0.8934, 0.2014, 0.5941], ["O", 0.6038, 0.6223, 0.8573], ["Sr", 0.705, 0.3106, 0.6476], ["O", 0.4249, 0.2111, 0.7372], ["O", 0.6598, 0.1446, 0.7432], ["O", 0.3021, 0.1467, 0.9662], ["Sr", 0.1045, 0.4155, 0.7189], ["O", 0.0006, 0.0444, 0.5657], ["Ge", 0.6206, 0.039, 0.7133], ["O", 0.761, 0.7497, 0.7656], ["Ge", 0.2039, 0.8881, 0.6335], ["O", 0.3331, 0.6772, 0.5685], ["Ge", 0.6381, 0.5164, 0.8802], ["O", 0.6175, 0.9152, 0.8316], ["O", 0.9982, 0.4906, 0.9671], ["Sr", 0.5314, 0.8396, 0.5985], ["O", 0.9426, 0.0649, 0.6273], ["Sr", 0.654, 0.3649, 0.7125], ["O", 0.8835, 0.1624, 0.9702], ["O", 0.9611, 0.8696, 0.6976], ["Ge", 0.088, 0.4092, 0.6555], ["Sr", 0.0435, 0.0889, 0.9501], ["O", 0.1481, 0.3441, 0.5679], ["O", 0.5109, 0.9935, 0.5663], ["Sr", 0.4943, 0.6205, 0.7544], ["Sr", 0.477, 0.3287, 0.9398], ["O", 0.1257, 0.8064, 0.75], ["Sr", 0.188, 0.4461, 0.7892], ["O", 0.44, 0.9075, 0.7114], ["O", 0.6588, 0.3125, 0.567], ["Sr", 0.4726, 0.1251, 0.5984], ["O", 0.7104, 0.6041, 0.9095], ["O", 0.6704, 0.3445, 0.9655], ["O", 0.3376, 0.6702, 0.9661], ["O", 0.8866, 0.439, 0.7357], ["Sr", 0.7455, 0.1662, 0.8222], ["Sr", 0.3644, 0.8628, 0.8282], ["Sr", 0.9485, 0.8896, 0.5992], ["O", 0.1873, 0.1766, 0.7098], ["O", 0.1311, 0.6847, 0.9056], ["O", 0.586, 0.7576, 0.658], ["Sr", 0.4729, 0.3764, 0.8336], ["Ge", 0.2858, 0.7301, 0.8864], ["O", 0.723, 0.5197, 0.676], ["Sr", 0.0998, 0.0878, 0.6638], ["O", 0.7244, 0.4502, 0.8587]]}, "structure_after_r2scan": {"lattice_angstrom": [[9.228, 5.328, 0.0], [-9.228, 5.328, 0.0], [0.0, 0.0, 51.255]], "sites_fractional": [["Si", 0.9891, 0.4992, 0.5366], ["Si", 0.1668, 0.834, 0.5276], ["Si", 0.0037, 0.0112, 0.5348], ["Si", 0.1654, 0.3357, 0.5371], ["Si", 0.3344, 0.6659, 0.5363], ["Si", 0.331, 0.166, 0.5357], ["Si", 0.5038, 0.5017, 0.5372], ["Si", 0.671, 0.8383, 0.5358], ["Si", 0.4985, 0.9915, 0.5351], ["Si", 0.6622, 0.3286, 0.5356], ["Si", 0.8345, 0.6718, 0.5354], ["Si", 0.8316, 0.1668, 0.5265], ["C", 0.1634, 0.6638, 0.5234], ["C", 0.3351, 0.0006, 0.5223], ["C", 0.169, 0.1724, 0.5225], ["C", 0.3335, 0.4996, 0.5239], ["C", 0.5, 0.8298, 0.5224], ["C", 0.4986, 0.3323, 0.5232], ["C", 0.6678, 0.6697, 0.5233], ["C", 0.8348, 0.0017, 0.5211], ["C", 0.6627, 0.1632, 0.522], ["C", 0.8281, 0.5001, 0.5229], ["C", 0.0014, 0.8392, 0.5224], ["C", 0.9992, 0.3367, 0.5231], ["Si", 0.166, 0.6655, 0.4855], ["Si", 0.334, 0.0005, 0.4851], ["Si", 0.168, 0.1689, 0.4861], ["Si", 0.3345, 0.4996, 0.4868], ["Si", 0.5, 0.8315, 0.486], ["Si", 0.4996, 0.3342, 0.4864], ["Si", 0.6656, 0.6662, 0.4864], ["Si", 0.8334, 0.9996, 0.4845], ["Si", 0.6652, 0.1657, 0.4848], ["Si", 0.8314, 0.4999, 0.4862], ["Si", 1.0, 0.8346, 0.4851], ["Si", 0.0007, 0.3345, 0.4853], ["C", 0.1667, 0.5, 0.4734], ["C", 0.3333, 0.8333, 0.4734], ["C", 0.1667, 1.0, 0.4734], ["C", 0.3333, 0.3333, 0.4734], ["C", 0.5, 0.6667, 0.4734], ["C", 0.5, 0.1667, 0.4734], ["C", 0.6667, 0.5, 0.4734], ["C", 0.8333, 0.8333, 0.4734], ["C", 0.6667, 1.0, 0.4734], ["C", 0.8333, 0.3333, 0.4734], ["C", 0.0, 0.6667, 0.4734], ["C", 0.0, 0.1667, 0.4734], ["Si", 0.1667, 0.5, 0.4364], ["Si", 0.3333, 0.8333, 0.4364], ["Si", 0.1667, 1.0, 0.4364], ["Si", 0.3333, 0.3333, 0.4364], ["Si", 0.5, 0.6667, 0.4364], ["Si", 0.5, 0.1667, 0.4364], ["Si", 0.6667, 0.5, 0.4364], ["Si", 0.8333, 0.8333, 0.4364], ["Si", 0.6667, 1.0, 0.4364], ["Si", 0.8333, 0.3333, 0.4364], ["Si", 0.0, 0.6667, 0.4364], ["Si", 0.0, 0.1667, 0.4364], ["C", 0.1667, 0.6667, 0.4241], ["C", 0.3333, 0.0, 0.4241], ["C", 0.1667, 0.1667, 0.4241], ["C", 0.3333, 0.5, 0.4241], ["C", 0.5, 0.8333, 0.4241], ["C", 0.5, 0.3333, 0.4241], ["C", 0.6667, 0.6667, 0.4241], ["C", 0.8333, 0.0, 0.4241], ["C", 0.6667, 0.1667, 0.4241], ["C", 0.8333, 0.5, 0.4241], ["C", 0.0, 0.8333, 0.4241], ["C", 0.0, 0.3333, 0.4241], ["Si", 0.1667, 0.6667, 0.3873], ["Si", 0.3333, 0.0, 0.3873], ["Si", 0.1667, 0.1667, 0.3873], ["Si", 0.3333, 0.5, 0.3873], ["Si", 0.5, 0.8333, 0.3873], ["Si", 0.5, 0.3333, 0.3873], ["Si", 0.6667, 0.6667, 0.3873], ["Si", 0.8333, 0.0, 0.3873], ["Si", 0.6667, 0.1667, 0.3873], ["Si", 0.8333, 0.5, 0.3873], ["Si", 0.0, 0.8333, 0.3873], ["Si", 0.0, 0.3333, 0.3873], ["C", 1.0, 0.5, 0.3751], ["C", 0.1667, 0.8333, 0.3751], ["C", 0.0, 0.0, 0.3751], ["C", 0.1667, 0.3333, 0.3751], ["C", 0.3333, 0.6667, 0.3751], ["C", 0.3333, 0.1667, 0.3751], ["C", 0.5, 0.5, 0.3751], ["C", 0.6667, 0.8333, 0.3751], ["C", 0.5, 1.0, 0.3751], ["C", 0.6667, 0.3333, 0.3751], ["C", 0.8333, 0.6667, 0.3751], ["C", 0.8333, 0.1667, 0.3751], ["Si", 1.0, 0.5, 0.3382], ["Si", 0.1667, 0.8333, 0.3382], ["Si", 0.0, 0.0, 0.3382], ["Si", 0.1667, 0.3333, 0.3382], ["Si", 0.3333, 0.6667, 0.3382], ["Si", 0.3333, 0.1667, 0.3382], ["Si", 0.5, 0.5, 0.3382], ["Si", 0.6667, 0.8333, 0.3382], ["Si", 0.5, 1.0, 0.3382], ["Si", 0.6667, 0.3333, 0.3382], ["Si", 0.8333, 0.6667, 0.3382], ["Si", 0.8333, 0.1667, 0.3382], ["C", 0.1667, 0.6667, 0.3259], ["C", 0.3333, 0.0, 0.3259], ["C", 0.1667, 0.1667, 0.3259], ["C", 0.3333, 0.5, 0.3259], ["C", 0.5, 0.8333, 0.3259], ["C", 0.5, 0.3333, 0.3259], ["C", 0.6667, 0.6667, 0.3259], ["C", 0.8333, 0.0, 0.3259], ["C", 0.6667, 0.1667, 0.3259], ["C", 0.8333, 0.5, 0.3259], ["C", 0.0, 0.8333, 0.3259], ["C", 0.0, 0.3333, 0.3259], ["H", 0.1667, 0.6667, 0.305], ["H", 0.3333, 0.0, 0.305], ["H", 0.1667, 0.1667, 0.305], ["H", 0.3333, 0.5, 0.305], ["H", 0.5, 0.8333, 0.305], ["H", 0.5, 0.3333, 0.305], ["H", 0.6667, 0.6667, 0.305], ["H", 0.8333, 0.0, 0.305], ["H", 0.6667, 0.1667, 0.305], ["H", 0.8333, 0.5, 0.305], ["H", 0.0, 0.8333, 0.305], ["H", 0.0, 0.3333, 0.305], ["Si", 0.0021, 0.4995, 0.999], ["Si", 0.1606, 0.8289, 0.9989], ["Si", 0.9979, 0.9972, 0.0105], ["Si", 0.1695, 0.3354, 0.0], ["Si", 0.3347, 0.6671, 0.9987], ["Si", 0.3266, 0.1577, 0.9985], ["Si", 0.4968, 0.4979, 0.9995], ["Si", 0.6675, 0.8405, 0.9998], ["Si", 0.4995, 0.0016, 0.9992], ["Si", 0.6697, 0.3355, 0.9975], ["Si", 0.8257, 0.6699, 0.9984], ["Si", 0.847, 0.1702, 0.0008], ["C", 0.1671, 0.6667, 0.0116], ["C", 0.3298, 0.9964, 0.0117], ["C", 0.1661, 0.1658, 0.0129], ["C", 0.3338, 0.5007, 0.0122], ["C", 0.4992, 0.8353, 0.0119], ["C", 0.4977, 0.3287, 0.0106], ["C", 0.6623, 0.6681, 0.0119], ["C", 0.833, 0.9999, 0.0144], ["C", 0.6722, 0.1686, 0.0106], ["C", 0.8336, 0.5034, 0.0106], ["C", 0.9965, 0.8296, 0.0128], ["C", 0.0051, 0.3372, 0.0131], ["Si", 0.1675, 0.6668, 0.0484], ["Si", 0.3332, 0.999, 0.0485], ["Si", 0.1678, 0.1678, 0.0501], ["Si", 0.3333, 0.5009, 0.0488], ["Si", 0.499, 0.8329, 0.0486], ["Si", 0.5, 0.332, 0.0481], ["Si", 0.665, 0.6662, 0.0486], ["Si", 0.8318, 0.9997, 0.0507], ["Si", 0.6679, 0.1678, 0.0482], ["Si", 0.8327, 0.5003, 0.048], ["Si", 0.9993, 0.831, 0.0501], ["Si", 0.0012, 0.3351, 0.0492], ["C", 0.1667, 0.5, 0.0613], ["C", 0.3333, 0.8333, 0.0613], ["C", 0.1667, 1.0, 0.0613], ["C", 0.3333, 0.3333, 0.0613], ["C", 0.5, 0.6667, 0.0613], ["C", 0.5, 0.1667, 0.0613], ["C", 0.6667, 0.5, 0.0613], ["C", 0.8333, 0.8333, 0.0613], ["C", 0.6667, 1.0, 0.0613], ["C", 0.8333, 0.3333, 0.0613], ["C", 0.0, 0.6667, 0.0613], ["C", 0.0, 0.1667, 0.0613], ["Si", 0.1667, 0.5, 0.0982], ["Si", 0.3333, 0.8333, 0.0982], ["Si", 0.1667, 1.0, 0.0982], ["Si", 0.3333, 0.3333, 0.0982], ["Si", 0.5, 0.6667, 0.0982], ["Si", 0.5, 0.1667, 0.0982], ["Si", 0.6667, 0.5, 0.0982], ["Si", 0.8333, 0.8333, 0.0982], ["Si", 0.6667, 1.0, 0.0982], ["Si", 0.8333, 0.3333, 0.0982], ["Si", 0.0, 0.6667, 0.0982], ["Si", 0.0, 0.1667, 0.0982], ["C", 0.1667, 0.6667, 0.1106], ["C", 0.3333, 0.0, 0.1106], ["C", 0.1667, 0.1667, 0.1106], ["C", 0.3333, 0.5, 0.1106], ["C", 0.5, 0.8333, 0.1106], ["C", 0.5, 0.3333, 0.1106], ["C", 0.6667, 0.6667, 0.1106], ["C", 0.8333, 0.0, 0.1106], ["C", 0.6667, 0.1667, 0.1106], ["C", 0.8333, 0.5, 0.1106], ["C", 0.0, 0.8333, 0.1106], ["C", 0.0, 0.3333, 0.1106], ["Si", 0.1667, 0.6667, 0.1474], ["Si", 0.3333, 0.0, 0.1474], ["Si", 0.1667, 0.1667, 0.1474], ["Si", 0.3333, 0.5, 0.1474], ["Si", 0.5, 0.8333, 0.1474], ["Si", 0.5, 0.3333, 0.1474], ["Si", 0.6667, 0.6667, 0.1474], ["Si", 0.8333, 0.0, 0.1474], ["Si", 0.6667, 0.1667, 0.1474], ["Si", 0.8333, 0.5, 0.1474], ["Si", 0.0, 0.8333, 0.1474], ["Si", 0.0, 0.3333, 0.1474], ["C", 1.0, 0.5, 0.1596], ["C", 0.1667, 0.8333, 0.1596], ["C", 0.0, 0.0, 0.1596], ["C", 0.1667, 0.3333, 0.1596], ["C", 0.3333, 0.6667, 0.1596], ["C", 0.3333, 0.1667, 0.1596], ["C", 0.5, 0.5, 0.1596], ["C", 0.6667, 0.8333, 0.1596], ["C", 0.5, 1.0, 0.1596], ["C", 0.6667, 0.3333, 0.1596], ["C", 0.8333, 0.6667, 0.1596], ["C", 0.8333, 0.1667, 0.1596], ["Si", 1.0, 0.5, 0.1965], ["Si", 0.1667, 0.8333, 0.1965], ["Si", 0.0, 0.0, 0.1965], ["Si", 0.1667, 0.3333, 0.1965], ["Si", 0.3333, 0.6667, 0.1965], ["Si", 0.3333, 0.1667, 0.1965], ["Si", 0.5, 0.5, 0.1965], ["Si", 0.6667, 0.8333, 0.1965], ["Si", 0.5, 1.0, 0.1965], ["Si", 0.6667, 0.3333, 0.1965], ["Si", 0.8333, 0.6667, 0.1965], ["Si", 0.8333, 0.1667, 0.1965], ["C", 0.1667, 0.6667, 0.2088], ["C", 0.3333, 0.0, 0.2088], ["C", 0.1667, 0.1667, 0.2088], ["C", 0.3333, 0.5, 0.2088], ["C", 0.5, 0.8333, 0.2088], ["C", 0.5, 0.3333, 0.2088], ["C", 0.6667, 0.6667, 0.2088], ["C", 0.8333, 0.0, 0.2088], ["C", 0.6667, 0.1667, 0.2088], ["C", 0.8333, 0.5, 0.2088], ["C", 0.0, 0.8333, 0.2088], ["C", 0.0, 0.3333, 0.2088], ["H", 0.1667, 0.6667, 0.2297], ["H", 0.3333, 0.0, 0.2297], ["H", 0.1667, 0.1667, 0.2297], ["H", 0.3333, 0.5, 0.2297], ["H", 0.5, 0.8333, 0.2297], ["H", 0.5, 0.3333, 0.2297], ["H", 0.6667, 0.6667, 0.2297], ["H", 0.8333, 0.0, 0.2297], ["H", 0.6667, 0.1667, 0.2297], ["H", 0.8333, 0.5, 0.2297], ["H", 0.0, 0.8333, 0.2297], ["H", 0.0, 0.3333, 0.2297], ["Sr", 0.4897, 0.4374, 0.6599], ["Sr", 0.4786, 0.0824, 0.7783], ["O", 0.1074, 0.5867, 0.7948], ["O", 0.2444, 0.9998, 0.6229], ["Sr", 0.6179, 0.8035, 0.8789], ["Sr", 0.2341, 0.9254, 0.7149], ["O", 0.6614, 0.0535, 0.6223], ["O", 0.1319, 0.8172, 0.9676], ["Sr", 0.7603, 0.9728, 0.657], ["Sr", 0.3761, 0.7261, 0.6723], ["O", 0.6549, 0.1009, 0.6895], ["O", 0.944, 0.1814, 0.767], ["Sr", 0.1404, 0.5368, 0.5989], ["O", 0.6986, 0.8716, 0.5664], ["Ge", 0.8209, 0.2371, 0.7592], ["O", 0.9035, 0.2355, 0.8603], ["O", 0.9924, 0.2017, 0.6769], ["Ge", 0.3537, 0.2763, 0.7277], ["Sr", 0.5982, 0.6903, 0.942], ["O", 0.4355, 0.478, 0.7997], ["O", 0.0267, 0.6987, 0.6277], ["O", 0.0408, 0.2042, 0.9112], ["O", 0.5104, 0.4454, 0.7191], ["Sr", 0.3273, 0.3233, 0.5952], ["O", 0.7175, 0.8951, 0.7176], ["O", 0.2545, 0.3149, 0.7497], ["Sr", 0.9755, 0.4935, 0.869], ["O", 0.4996, 0.3207, 0.8898], ["O", 0.9642, 0.3597, 0.6328], ["O", 0.6885, 0.8782, 0.969], ["O", 0.2356, 0.3585, 0.6414], ["Sr", 0.749, 0.4996, 0.5936], ["O", 0.2196, 0.8506, 0.6699], ["Sr", 0.9033, 0.5827, 0.9393], ["O", 0.5066, 0.118, 0.8276], ["O", 0.493, 0.4932, 0.9678], ["Sr", 0.6435, 0.6999, 0.8141], ["O", 0.2526, 0.5728, 0.7519], ["O", 0.1399, 0.5043, 0.6783], ["O", 0.5146, 0.5001, 0.5688], ["Sr", 0.3162, 0.8419, 0.942], ["O", 0.3179, 0.7611, 0.6267], ["Ge", 0.2305, 0.7012, 0.7702], ["O", 0.4036, 0.6693, 0.9076], ["Sr", 0.9809, 0.6229, 0.6746], ["O", 0.4961, 0.0107, 0.9676], ["Sr", 0.9007, 0.5786, 0.7705], ["Sr", 0.9163, 0.9276, 0.7447], ["Sr", 0.7124, 0.1483, 0.945], ["O", 0.5545, 0.3397, 0.625], ["O", 0.1786, 0.3199, 0.9689], ["O", 0.3213, 0.1477, 0.567], ["Sr", 0.1615, 0.4631, 0.9378], ["O", 0.8182, 0.6902, 0.9673], ["O", 0.3996, 0.8987, 0.8821], ["Ge", 0.8966, 0.1983, 0.8945], ["O", 0.2352, 0.6268, 0.858], ["O", 0.7276, 0.0383, 0.8998], ["Sr", 0.7134, 0.6764, 0.6992], ["O", 0.8571, 0.6945, 0.5663], ["O", 0.8611, 0.3349, 0.9073], ["O", 0.3957, 0.8304, 0.7842], ["O", 0.9726, 0.4941, 0.5678], ["O", 0.7464, 0.2834, 0.7852], ["Sr", 0.5859, 0.153, 0.877], ["Sr", 0.8782, 0.1231, 0.5929], ["O", 0.5897, 0.5793, 0.8562], ["Sr", 0.7101, 0.2602, 0.6486], ["O", 0.418, 0.1637, 0.7395], ["O", 0.6571, 0.0936, 0.7446], ["O", 0.2954, 0.1373, 0.9671], ["Sr", 0.0978, 0.3605, 0.719], ["O", 0.0002, 0.0307, 0.5655], ["Ge", 0.612, 0.978, 0.7157], ["O", 0.7612, 0.711, 0.77], ["Ge", 0.2079, 0.8327, 0.6355], ["O", 0.3262, 0.6648, 0.5677], ["Ge", 0.644, 0.4932, 0.8799], ["O", 0.6243, 0.8876, 0.8347], ["O", 0.0064, 0.49, 0.9675], ["Sr", 0.52, 0.8153, 0.5964], ["O", 0.9413, 0.0054, 0.6271], ["Sr", 0.6534, 0.3028, 0.7143], ["O", 0.8857, 0.1648, 0.9704], ["O", 0.967, 0.8148, 0.7063], ["Ge", 0.0814, 0.3533, 0.6563], ["Sr", 0.0426, 0.0817, 0.9523], ["O", 0.1496, 0.3386, 0.5688], ["O", 0.4955, 0.9788, 0.566], ["Sr", 0.493, 0.5906, 0.7559], ["Sr", 0.4713, 0.3119, 0.9413], ["O", 0.1392, 0.783, 0.7555], ["Sr", 0.182, 0.396, 0.789], ["O", 0.4287, 0.8555, 0.7152], ["O", 0.6568, 0.3034, 0.5667], ["Sr", 0.4813, 0.1193, 0.5978], ["O", 0.7251, 0.612, 0.9058], ["O", 0.6749, 0.3385, 0.9652], ["O", 0.3391, 0.6668, 0.9668], ["O", 0.8884, 0.384, 0.7372], ["Sr", 0.7523, 0.1349, 0.8232], ["Sr", 0.3766, 0.8414, 0.8319], ["Sr", 0.0112, 0.8824, 0.5964], ["O", 0.2494, 0.1874, 0.7005], ["O", 0.1312, 0.6578, 0.907], ["O", 0.5838, 0.7, 0.6635], ["Sr", 0.482, 0.3383, 0.833], ["Ge", 0.2904, 0.7098, 0.8886], ["O", 0.7261, 0.4613, 0.6787], ["Sr", 0.128, 0.0772, 0.6591], ["O", 0.7311, 0.4297, 0.8578]]}, "definitions": "The barrier for holes is the channel's valence edge less the insulator's, and that for electrons is the insulator's conduction edge less the channel's. By our own rule, the glass's valence edge passes over one filled level for every 20 anions, which in oxides usually puts it 0.2 to 0.7 eV under the highest, and with nitrogen can put it further. Its conduction edge passes over up to as many empty levels that are spread over fewer than ten atoms.", "run_times": ["r²SCAN and HSE06 on the channel's crystal (8 atoms): 8 s on 16 vCPUs (Intel Xeon).", "melt, quench and vibrations of the glass with PET-MAD, 6 runs (99 atoms): 1,596 to 2,831 s each on 4 vCPUs (AMD EPYC, Intel Xeon).", "r²SCAN relaxation of the glass in the DFT code, 6 runs (99 atoms): 202 to 524 s each on 16 vCPUs (AMD EPYC, Intel Xeon).", "levels of the glass in the DFT code, once with HSE06 and twice with dielectric-dependent PBE0, 6 runs (99 atoms): 250 to 460 s each on 16 vCPUs (AMD EPYC, Intel Xeon).", "melt and quench of the insulator on the channel with PET-MAD, 10 runs (279 atoms): 861 to 2,237 s each on 16 vCPUs (AMD EPYC, Intel Xeon).", "r²SCAN relaxation of the stack in the DFT code, 10 runs (375 atoms): 296 to 822 s each on 16 vCPUs (AMD EPYC, Intel Xeon)."]}